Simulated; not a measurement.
{"series": "Reduction of M(VI) with 4 × fluoride, at a net charge of 0, to M(V), with a proton for each electron", "what_changes": "the element M", "about": "These values are gathered from the members' own records, and the series may have further members that aren't given here. A pair of members is compared in the methods that have both. The methods disagree on it if two put it in opposite orders, each by more than any stated margin, and it's otherwise too close to tell if one is within that margin. Signs are counted likewise. A percentage is null where the mean size is within the margin. Agreement between methods doesn't show that they're right.", "quantities": [{"quantity": "standard potential against the hydrogen electrode, in V, with no outer waters", "methods_and_checks": ["Single points in def2-TZVPD and SMD water, with any CCSD(T) in a local approximation (DLPNO) and near its basis limit, on B3LYP-D4's structures and vibrations of the lowest forms that a learned potential proposed, at 25 °C. Each species' form was chosen by ωB97M-V, allowing for outer waters, and so needn't be its lowest without them, or in another method. Against 76 potentials that were measured, or follow from measured constants, ωB97M-V's values with no outer waters were 0.47 V off on average (83% of their mean size), with a mean error of +0.43. The other methods' average misses were: PBE0-D3(BJ) 0.36, r²SCAN-D4 0.27, LC-ωPBE-D3(BJ) 0.44, CCSD(T) 0.29 (on 12). Between like-charged cases that differ only in the ion or the ligand, the 104 changes were off by 29% of their measured mean size, and 99% of the 83 of 0.2 V or more had the right sign. Within one oxidation state, the 46 changes were off by 18% of their measured mean size, and 100% of the 35 of 0.2 V or more had the right sign. The check of ωB97M-V, whose marks were 0.3 V, 50% and 85%, was missed."], "members": [{"member": "Mo", "note": "[MoOF₄(H₂O)] + H⁺ + e⁻ ⇌ [MoOF₃(HF)(H₂O)].", "ωB97M-V": 0.47, "PBE0-D3(BJ)": 0.33, "r²SCAN-D4": -0.17, "LC-ωPBE-D3(BJ)": 0.49}, {"member": "W", "note": "[WOF₄(H₂O)] + H⁺ + e⁻ ⇌ [WF₄(OH)(H₂O)].", "ωB97M-V": -0.49, "PBE0-D3(BJ)": -0.58, "r²SCAN-D4": -0.89, "LC-ωPBE-D3(BJ)": -0.4}], "agreement": {"margin": 0.05, "all methods": {"on_each_member's_sign": {"agree": 1, "disagree": 1}, "on_each_pair's_order": {"agree": 1, "disagree": 0}}, "PBE0-D3(BJ) against ωB97M-V": {"on_each_member's_sign": {"agree": 2, "disagree": 0}, "on_each_pair's_order": {"agree": 1, "disagree": 0}, "mean_difference": -0.115, "mean_absolute_difference_as_percent_of_the_mean_size": 24.0, "mean_absolute_difference_in_changes_between_members_as_percent_of_their_mean_size": 5.2}, "r²SCAN-D4 against ωB97M-V": {"on_each_member's_sign": {"agree": 1, "disagree": 1}, "on_each_pair's_order": {"agree": 1, "disagree": 0}, "mean_difference": -0.52, "mean_absolute_difference_as_percent_of_the_mean_size": 108.3, "mean_absolute_difference_in_changes_between_members_as_percent_of_their_mean_size": 25.0}, "LC-ωPBE-D3(BJ) against ωB97M-V": {"on_each_member's_sign": {"agree": 2, "disagree": 0}, "on_each_pair's_order": {"agree": 1, "disagree": 0}, "mean_difference": 0.055, "mean_absolute_difference_as_percent_of_the_mean_size": 11.5, "mean_absolute_difference_in_changes_between_members_as_percent_of_their_mean_size": 7.3}}}]}